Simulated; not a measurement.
{"conductor": "Rh (fcc)", "boundary": "Σ5 (001) twist boundary", "disorientation_deg": 36.9, "guest": "C", "series": ["The resistance that guests add to the Σ5 (001) twist boundary of Rh (fcc)", "The resistance that C adds to conductors' grain boundaries"], "method": "Landauer transmission at zero bias between two semi-infinite perfect crystals, from plane-wave PAW DFT in our DFT code, in r²SCAN, PBEsol and LAK (the meta-GGA of Lebeda, Aschebrock and Kümmel), all on one structure. The junction's potential comes from a slab of 141 atoms, with about 15 Å or more of each crystal, k-points that span 38 Å or more, a Gaussian smearing of 0.1 eV and no search for lower electronic states. Each crystal's potential comes from a bulk run of its own. The plane waves fade out smoothly around 450 eV in r²SCAN, 390 eV in PBEsol and 570 eV in LAK. The conductance per area, G, is averaged over the electrons' energies at 300 K, with the atoms at rest, and is summed over 517 inequivalent k-points in r²SCAN, which the program refined. With G₁ and G₂ the perfect crystals' ballistic conductances, the specific resistance is 1/G − (1/G₁ + 1/G₂)/2, a formula that takes the arriving electrons' directions to be randomised. 1 fΩ m² is 10⁻¹⁵ Ω m². Those sizes and methods are of the cell with 2.77 guests per nm². The clean boundary has the same cutoffs, in its own repeat.", "structure_found_by": "The clean boundary is flat, ordered and at 0 K. 1,241 trials on interatomic potentials, ranked by the learned potential PET-MAD, proposed its forms. r²SCAN relaxed the best in a periodic bicrystal, whose boundaries are about 15 Å apart, and this is the lowest that ended soundly, or the simplest that ties with it. It was then set between two perfect crystals at r²SCAN's lattice, which were held at the offset of that bicrystal's grains, and r²SCAN relaxed the 23 Å between them again, in a slab with about 7 Å or more of each. At 1.38 guests per nm², a learned potential proposed the guest's sites, r²SCAN relaxed 11 of them, and the lowest sound one was taken. Each denser cell starts from that site in a smaller repeat, with no new search, so it needn't be the lowest form at its coverage, and whether it would form wasn't calculated. Every cell was relaxed as a bicrystal with guests at one of its two boundaries, whose grains could part and slide, and then between perfect crystals as the clean one was. The guests are an ordered array, and not a random one. The dilute guest had no moment over 0.1 μB, so no cell has spin.", "tests": "On 15 ordered grain boundaries in 11 conductors, 25 Å of each crystal in the slab changed the resistance by at most 0.5%. Relaxing a region about 10 Å thicker around each of those boundaries changed its resistance by at most 2%. As a second code, SIESTA with TBtrans repeated 200 of our smaller ordered boundaries in PBEsol, on the same structures and by the same formula. Of those, 95 had a guest, and 183 were drawn at random. It gave no result on 2 more. Our DFT code's whole resistance differed from SIESTA's by a median 1.3%, and by at most 20%. In seven null tests, in which the guest was the host's own atom in a shaken supercell, the resistance came within 1.5% of the clean boundary's, and our margin for a real change is twice that. Without the refined run, what the guests add in the main method moved by a median 0.2% of the clean boundary's resistance, and by at most 3%, in 51 cells of 19 cases. A null test at copper's coherent twin was then 3.6% off, so without that run the margin is 7% at a boundary that reflects under a tenth.", "lab_check": "We found no usable measurement of what a known amount of an impurity adds to a boundary's resistance. On elemental metals' clean boundaries this method missed its lab check, as in earlier studies, since real polycrystals resisted up to several times as much.", "the_dilute_site": {"about": "In r²SCAN, PBEsol and RPBE, on r²SCAN's structures, scaled to each method's lattice, at a fixed length and at 0 K. A negative energy favours the boundary over the guest's lowest site in the bulk. In 20 tests, twice the area moved such an energy by about 0.04 eV on average (3 to 6% of the mean size), and by 0.2 eV at most. The lab check above isn't of these energies.", "sort": "an added atom", "distance_from_the_boundary's_plane_A": 0.58, "segregation_energy_eV": {"r²SCAN": -0.58, "PBEsol": -0.63, "RPBE": -0.46}}, "by_coverage": [{"guests_per_nm2": 1.38, "guests'_spacing_along_their_rows_and_between_those_A": [8.5, 8.5], "doubts": ["Some of these results are doubtful; see the notes after them."], "results": {"r²SCAN": {"specific_resistance_fOhm_m2": 0.426, "conductance_per_fOhm_m2": 1.182, "perfect_crystal's_ballistic_conductance_per_fOhm_m2": 2.38, "percent_of_channels_reflected": 50.4, "percent_that_must_reflect_for_want_of_a_channel_at_the_same_wavevector_of_this_cell": 3.0, "program's_estimate_of_the_k_sum's_error_in_the_conductance_percent": 0.9}, "PBEsol": {"specific_resistance_fOhm_m2": 0.445, "conductance_per_fOhm_m2": 1.153, "perfect_crystal's_ballistic_conductance_per_fOhm_m2": 2.37, "percent_of_channels_reflected": 51.3, "percent_that_must_reflect_for_want_of_a_channel_at_the_same_wavevector_of_this_cell": 3.0, "program's_estimate_of_the_k_sum's_error_in_the_conductance_percent": 1.0}, "LAK": {"specific_resistance_fOhm_m2": 0.406, "conductance_per_fOhm_m2": 1.215, "perfect_crystal's_ballistic_conductance_per_fOhm_m2": 2.4, "percent_of_channels_reflected": 49.4, "percent_that_must_reflect_for_want_of_a_channel_at_the_same_wavevector_of_this_cell": 3.0, "program's_estimate_of_the_k_sum's_error_in_the_conductance_percent": 1.0}}, "clean_boundary's_specific_resistance_fOhm_m2": {"r²SCAN": 0.398, "PBEsol": 0.421, "LAK": 0.375}, "added_resistance_fOhm_m2": {"r²SCAN": 0.028, "PBEsol": 0.024, "LAK": 0.031}, "added_as_percent_of_the_clean": {"r²SCAN": 7, "PBEsol": 6, "LAK": 8}, "agreement": "All 3 methods with a value have it raise the resistance, by 6% to 8%.", "in_r²SCAN": {"guest's_neighbours_within_1.25_times_its_shortest_bonds_A": {"Rh": [1.98, 2.02, 2.02, 2.03, 2.05, 2.44]}, "widening_over_the_clean_boundary_A": 0.06, "grains'_slide_from_the_start_A": 0.09, "largest_change_in_a_distance_under_3.5_A_from_the_start_A": 0.07, "guest's_Bader_charge_e": -0.57}, "notes_on_the_results": {"doubts": ["In r²SCAN and PBEsol and LAK this cell or the clean one lacks the second, refined self-consistent run, so their difference is less sure."]}}, {"guests_per_nm2": 2.77, "guests'_spacing_along_their_rows_and_between_those_A": [6.0, 6.0], "doubts": ["Some of these results are doubtful; see the notes after them."], "results": {"r²SCAN": {"specific_resistance_fOhm_m2": 0.455, "conductance_per_fOhm_m2": 1.142, "perfect_crystal's_ballistic_conductance_per_fOhm_m2": 2.38, "percent_of_channels_reflected": 52.0, "percent_that_must_reflect_for_want_of_a_channel_at_the_same_wavevector_of_this_cell": 5.0, "program's_estimate_of_the_k_sum's_error_in_the_conductance_percent": 0.8}, "PBEsol": {"specific_resistance_fOhm_m2": 0.471, "conductance_per_fOhm_m2": 1.118, "perfect_crystal's_ballistic_conductance_per_fOhm_m2": 2.36, "percent_of_channels_reflected": 52.6, "percent_that_must_reflect_for_want_of_a_channel_at_the_same_wavevector_of_this_cell": 5.0, "program's_estimate_of_the_k_sum's_error_in_the_conductance_percent": 0.8}, "LAK": {"specific_resistance_fOhm_m2": 0.439, "conductance_per_fOhm_m2": 1.168, "perfect_crystal's_ballistic_conductance_per_fOhm_m2": 2.4, "percent_of_channels_reflected": 51.3, "percent_that_must_reflect_for_want_of_a_channel_at_the_same_wavevector_of_this_cell": 4.0, "program's_estimate_of_the_k_sum's_error_in_the_conductance_percent": 0.9}}, "clean_boundary's_specific_resistance_fOhm_m2": {"r²SCAN": 0.398, "PBEsol": 0.421, "LAK": 0.375}, "added_resistance_fOhm_m2": {"r²SCAN": 0.057, "PBEsol": 0.049, "LAK": 0.064}, "added_as_percent_of_the_clean": {"r²SCAN": 14, "PBEsol": 12, "LAK": 17}, "agreement": "All 3 methods with a value have it raise the resistance, by 12% to 17%.", "in_r²SCAN": {"guest's_neighbours_within_1.25_times_its_shortest_bonds_A": {"Rh": [1.99, 2.01, 2.02, 2.03, 2.05, 2.46]}, "widening_over_the_clean_boundary_A": 0.12, "grains'_slide_from_the_start_A": 0.17, "largest_change_in_a_distance_under_3.5_A_from_the_start_A": 0.16, "guest's_Bader_charge_e": -0.56}, "notes_on_the_results": {"doubts": ["In r²SCAN and PBEsol and LAK this cell or the clean one lacks the second, refined self-consistent run, so their difference is less sure."]}}], "the_boundary": {"about": "In r²SCAN, for the clean boundary in the periodic bicrystal. A bond joins atoms within 3.24 Å. An atom is disturbed if its neighbours lie, as a root mean square, over a tenth of the shortest bond from their places in either grain.", "lattice_constants_A": [3.801, 3.801, 3.801], "energy_J_m2": 1.203, "excess_volume_A3_per_A2": 0.25, "repeat's_area_A2": 36.1, "the_boundary's_plane_is": "no mirror or glide plane", "disturbed_atoms_per_nm2": 27.7, "net_bonds_missing_per_nm2": 22.2, "shortest_distances_A": {"bicrystal": {"Rh–Rh": 2.46}, "bulk": {"Rh–Rh": 2.69}}}, "structure_at_2.77_guests_per_nm2": {"guest's_place_among_the_atoms_between_counted_from_0": 30, "repeat_in_the_plane_A": [[6.0093, 0.0, 0.0], [0.0, 6.0093, 0.0]], "lower_crystal": {"fills_the_heights_below_A": 2.978, "vectors_A": [[-1.2019, 2.4037, 0.0], [-2.4037, -1.2019, 0.0], [1.8028, -0.6009, 1.9003]], "atoms_A": [["Rh", 4.807, 2.407, 7.729]]}, "atoms_between_A": [["Rh", 1.203, 3.609, 3.925], ["Rh", 4.808, 2.407, 3.924], ["Rh", 2.404, 1.205, 3.928], ["Rh", 0.001, 0.002, 3.928], ["Rh", 3.606, 4.812, 3.928], ["Rh", 3.006, 3.008, 5.822], ["Rh", 0.604, 1.806, 5.82], ["Rh", 4.207, 0.604, 5.819], ["Rh", 1.804, 5.412, 5.825], ["Rh", 5.409, 4.211, 5.82], ["Rh", 0.0, 0.008, 7.722], ["Rh", 3.604, 4.804, 7.724], ["Rh", 4.812, 2.407, 7.726], ["Rh", 2.41, 1.207, 7.725], ["Rh", 1.197, 3.612, 7.724], ["Rh", 0.596, 1.806, 9.618], ["Rh", 1.809, 5.414, 9.627], ["Rh", 4.201, 0.598, 9.633], ["Rh", 5.409, 4.221, 9.63], ["Rh", 3.002, 3.006, 9.631], ["Rh", 4.809, 2.396, 11.51], ["Rh", 2.392, 1.202, 11.532], ["Rh", 0.027, 5.998, 11.534], ["Rh", 1.219, 3.617, 11.533], ["Rh", 3.595, 4.827, 11.546], ["Rh", 5.401, 4.171, 13.339], ["Rh", 0.634, 1.838, 13.349], ["Rh", 3.008, 3.012, 13.373], ["Rh", 4.284, 0.605, 13.406], ["Rh", 1.802, 5.386, 13.603], ["C", 5.224, 0.541, 15.18], ["Rh", 4.658, 2.425, 15.456], ["Rh", 1.104, 1.119, 15.71], ["Rh", 5.914, 4.725, 15.723], ["Rh", 3.397, 5.883, 15.725], ["Rh", 2.243, 3.508, 15.732], ["Rh", 4.075, 4.072, 17.604], ["Rh", 2.853, 1.714, 17.615], ["Rh", 0.467, 2.919, 17.623], ["Rh", 1.683, 5.306, 17.642], ["Rh", 5.264, 0.519, 17.642], ["Rh", 2.275, 3.503, 19.508], ["Rh", 3.476, 5.915, 19.507], ["Rh", 5.858, 4.703, 19.509], ["Rh", 4.675, 2.304, 19.514], ["Rh", 1.066, 1.099, 19.514], ["Rh", 0.464, 2.913, 21.412], ["Rh", 1.669, 5.311, 21.416], ["Rh", 4.065, 4.107, 21.417], ["Rh", 2.869, 1.699, 21.417], ["Rh", 5.28, 0.502, 21.416], ["Rh", 1.068, 1.105, 23.321], ["Rh", 5.874, 4.709, 23.322], ["Rh", 4.673, 2.306, 23.318], ["Rh", 3.472, 5.91, 23.322], ["Rh", 2.269, 3.506, 23.316], ["Rh", 2.871, 1.705, 25.214], ["Rh", 1.669, 5.308, 25.217], ["Rh", 0.467, 2.904, 25.215], ["Rh", 5.273, 0.503, 25.212], ["Rh", 4.074, 4.108, 25.215]], "upper_crystal": {"fills_the_heights_above_A": 26.162, "vectors_A": [[-2.4037, 1.2019, 0.0], [-1.2019, -2.4037, 0.0], [1.8028, 0.6009, 1.9003]], "atoms_A": [["Rh", -0.734, 6.511, 21.412]]}}, "run_times": ["r²SCAN relaxation between two leads, in our DFT code (100 atoms): 15 s on one H200.", "r²SCAN relaxation of a bicrystal and its third vector, in our DFT code, 3 runs (76 to 151 atoms): 110 to 481 s each on 32 vCPUs (AMD EPYC 9755, Intel Xeon).", "r²SCAN relaxation between two leads, in our DFT code (201 atoms): 876 s on 32 vCPUs (AMD EPYC 9755).", "r²SCAN transmission in our DFT code, 2 runs (141 to 281 atoms): 117 to 347 s each on one H100.", "PBEsol transmission in our DFT code, 2 runs (141 to 281 atoms): 94 to 248 s each on one H100.", "LAK transmission in our DFT code, 2 runs (141 to 281 atoms): 111 to 328 s each on one H100.", "r²SCAN transmission in our DFT code (140 atoms): 1,880 s on 32 vCPUs (Intel Xeon).", "PBEsol transmission in our DFT code (140 atoms): 6,876 s on 32 vCPUs (Intel Xeon).", "LAK transmission in our DFT code (140 atoms): 3,527 s on 32 vCPUs (Intel Xeon).", "r²SCAN relaxation of a bicrystal and its third vector, in our DFT code (75 atoms): 55 s on 16 vCPUs (AMD EPYC).", "r²SCAN relaxation between two leads, in our DFT code (101 atoms): 23 s on one H100."]}